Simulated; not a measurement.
{"formula": "NdOs2B2", "space_group": "Fddd", "property": "Bader charges", "method": {"name": "r²SCAN, with Bader's analysis of the density", "program": "our DFT code", "known_error": "In our tests on ten compounds of lanthanides with 4f in the core, our DFT code's charge on the lanthanide was 0.03 to 0.08 e higher than VASP's, and no other element's differed by more."}, "notes": ["A Bader charge is not an oxidation state: in a salt it's usually smaller, and in an alloy it also counts how the atoms share the space.", "Our own script averages the atoms' charges, and gives any maximum of the density on a bond between two like atoms of a non-metal or metalloid to those atoms.", "Electrons between the atoms, as in an electride, count as an atom's unless the density has a maximum there.", "The values leave out spin–orbit coupling.", "The remaining notes are on the crystal's structure and ground state.", "Nd is calculated as trivalent, with its 4f electrons held in the core, so their moment and levels are left out. Its PAW file is pslibrary's, regenerated with an added f projector that was set by agreement with VASP.", "The ground state's values with spin–orbit coupling are our DFT code's without it, plus the changes that VASP finds in r²SCAN, since our DFT code can't add it with our PAW files that hold 4f electrons in the core."], "structure": {"origin_choice": 2, "cell": {"a": 6.608, "b": 9.118, "c": 10.009}, "sites": [["Nd", "8a", 0.125, 0.125, 0.125], ["Os", "16g", 0.125, 0.125, 0.4882], ["B", "16f", 0.125, 0.4399, 0.125]], "relaxed_in": "r²SCAN", "starting_structure": "a calculated one from the Materials Project"}, "values": {"mean_charges_e": {"Nd": 1.66, "Os": -0.58, "B": -0.25}, "mean_basin_volumes_Å3": {"Nd": 18.6, "Os": 19.3, "B": 9.2}}, "ground_state": {"method": "r²SCAN", "program": "our DFT code", "energy_above_hull_meV_per_atom": 0, "magnetic_order_without_4f_moments": "none"}, "run_times": {"this_property": ["Our DFT code, r²SCAN single point with Bader charges (10 atoms, 576 k-points): 57 s on 4 vCPUs (AMD EPYC)."]}}